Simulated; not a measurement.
{"property": "binding of a point defect to a dislocation", "host": "Si", "host_structure": "diamond-cubic", "dislocation": "30° Shockley partial", "burgers_vector": "1/6⟨112⟩, 2.22 Å long", "line": "⟨110⟩", "glide_plane": "{111}", "form": "glide set, with its core atoms paired along the line", "defect": "Zr in place of Si", "series": ["Substitutes for Si, and its vacancy, at the 30° Shockley partial in Si, by defect", "Zr in place of Si at the dislocations of Si, by dislocation", "Substitutional Zr at the 30° Shockley partial in diamond-cubic elements, by host"], "definition": "The defect's energy in the perfect crystal less that at its best place found at the core, each over the same cell without it, so that a positive value means attraction. The defect is defined by the atoms added and removed, and may take any shape. The main value has the Fermi level at the middle of each method's own gap, and on each side the charge that HSE06 makes stable there, among those found. The cores' own bands keep their filling.", "cell": "A periodic cell of 576 atoms, 15.4 Å long along the line, has two straight dislocations of opposite sign, joined by a ribbon of intrinsic stacking fault. Each lies 18 Å from the nearest other, and the cell was strained to cancel its mean stress, except along the line. One dislocation takes the defect.", "method": "Plane-wave PAW DFT in our DFT code, at 0 K, with no vibrations or spin–orbit coupling. Every run has a cutoff of 330 eV (the middle of its fade, and below the program's default for many elements) and Gaussian smearing of 0.01 eV. r²SCAN relaxed the structures, at its own lattice. The values in HSE06 and a dielectric-dependent r²SCAN hybrid (8.5% exact exchange, which is 1/ε∞ in r²SCAN) are single points on those. Each supercell's energy follows our DFT code's search for lower electronic states, magnetic ones included. The reference is a perfect supercell of 576 atoms with the same length along the line. Forces are under 0.02 eV/Å, at the k-point (¼, ¼, ¼). Charged cells have Kumagai and Oba's correction, with r²SCAN's static permittivity (a mean of 11.7), and the two cells are aligned by the potential at the atoms farthest from the cores. A charge counts only where our own test finds its carriers bound to the defect, and not spread through the cell or along a core. A carrier that only a hybrid's own relaxation would trap is missed.", "search": "At the core the learned potential PET-MAD made 79 relaxations, from unlike sites and from random leaps. At each charge of the main search another learned potential relaxed 59 starts. DFT relaxed 10 structures: the lowest of those and some sites picked for their strain or bonding, and at other charges its own lowest and some with a bond opened. The perfect crystal was searched likewise, with 6 in DFT.", "known_errors": "This kind of calculation missed its small check against measurements. In Si, r²SCAN binds neutral O 44% and neutral B 90% more strongly than measured, and neutral Au 53% more weakly, though measurements average over sites. A weaker check of sites, mostly against images of nitride alloys, passed with 9 of 10: in eight cases in GaN, AlN and diamond (four from one experiment) r²SCAN puts the solute on the observed side of the core, as its size alone would, and in GaN it picks the dislocation that gathers more Al, but not the one that gathers more Mg. Binding energies in other hosts, and the charge levels, are unchecked. In 15 repeats, a cell with 1.8 times the atoms changed r²SCAN's binding by 0.025 eV (3%) on average, and by up to 0.08 eV (20%) for a charged dopant in GaAs. In 5, a longer line changed it by 0.016 eV (1%) on average. In 29 random cases, two searches from different seeds, one twice as wide and neither with exchanges of atoms, gave main values within 0.05 eV in 25. For a vacancy and an interstitial in SiC they differed by 0.6 and 0.7 eV (19 and 66%). In 6 cases the energy at some charge differed by over 0.1 eV, so the other charges and the levels are less sure. On 67 bindings in 14 semiconductors, r²SCAN in VASP differed by 0.024 eV (2%) on average, and at most by 0.18 eV (43%), for Cu in InP. That leaves out five in which VASP ended in another spin state, and those in which it gave no value. In 58 tests of r²SCAN, PBEsol and RPBE on small cells, these settings gave forces within 0.5% of those at 600 eV with the default cores.", "charge": {"at_the_core": 0, "in_the_perfect_crystal": 0}, "binding_energy_eV": {"r²SCAN": 1.14, "HSE06": 1.17, "dielectric-dependent r²SCAN hybrid": 1.17}, "agreement": "All find attraction. They span 0.03 eV, or 3% of their mean size.", "by_charge": {"+2": {"r²SCAN at the core": "leaves holes in a band", "r²SCAN in the perfect crystal": "8 Si at 2.58–3.22 Å, 0.0 μB, and metastable, as freeing carriers to a band gains 0.40 eV"}, "+1": {"r²SCAN at the core": "not calculated", "r²SCAN in the perfect crystal": "leaves holes in a band"}, "0": {"r²SCAN at the core": "7 Si at 2.56–2.99 Å, 0.0 μB", "r²SCAN in the perfect crystal": "7 Si at 2.54–3.16 Å, 0.0 μB", "binding_eV": {"r²SCAN": 1.14, "HSE06": 1.17}}, "−2": {"r²SCAN at the core": "leaves electrons in a band", "r²SCAN in the perfect crystal": "leaves electrons in a band"}}, "charge_levels": {"about": "Transitions between the charges that count, in eV above the perfect crystal's valence edge, so with no shallow, hydrogen-like ones. HSE06 has only the charges that r²SCAN makes stable in or near its gap, at the core or in the crystal. The core's are given only within the window in which the clean core stays neutral, as judged by the clean array's bands and by opening a bond to trap two carriers.", "r²SCAN": {"crystal's_gap": 0.77, "in_the_perfect_crystal": "none found", "window": [0.14, 0.73], "at_the_core": "none found", "binding_eV_with_the_Fermi_level_at_the_window's_ends": [1.14, 1.14]}, "HSE06": {"crystal's_gap": 1.15, "in_the_perfect_crystal": "none found", "window": [0.16, 1.11], "at_the_core": "none found", "binding_eV_with_the_Fermi_level_at_the_window's_ends": [1.17, 1.17]}}, "by_place": {"about": "r²SCAN's binding at each unlike place that it relaxed, with the charge 0 there and in the perfect crystal.", "columns": ["x from the core's middle (Å)", "y", "the clean site's volume (% over the crystal's)", "nearest atoms", "binding (eV)"], "rows": [[-0.5, 1.2, 1.1, "7 Si at 2.56–2.99 Å", 1.14], [-0.5, 0.9, 1.9, "6 Si at 2.59–2.99 Å", 1.09], [0.2, 0.9, 1.9, "8 Si at 2.61–3.18 Å", 0.91], [-1.2, 0.6, 8.3, "5 Si at 2.50–3.01 Å", 0.89], [-0.1, 3.5, -5.0, "8 Si at 2.54–3.14 Å", 0.11], [-9.5, -8.8, 0.1, "4 Si at 2.61 Å", -0.05, "between the dislocations"]]}, "structures_in_r²SCAN": {"about": "Of the main states. Atoms are given in Å from the guest, with z along the line, and at the core y normal to {111}. The crystal's nearest neighbours are 2.36 Å apart. A Löwdin charge depends on its basis, and suits only a comparison of the two places.", "clean_core": {"period_ang": 7.7, "in_7.70_ang_of_line": {"rings_of_3_4_5_or_7_atoms": {"5": 3}, "atoms_without_their_four_usual_neighbours": {}}, "shortest_and_longest_bonds_ang": {"Si–Si": [2.31, 2.46]}, "least_and_greatest_bond_angle_deg": [90, 126]}, "at_the_core": {"ang_from_the_core's_middle": 1.3, "side": "the extra half-plane's (compressed)", "clean_site's_Voronoi_volume_percent_over_the_crystal's": 1.1, "clean_site's_neighbours": {"Si": 4}, "electron's_potential_energy_at_the_clean_site_over_the_far_atoms'_eV": 0.02, "nearest_atoms": "7 Si at 2.56–2.99 Å", "ang_off_its_site": 0.89, "host_atoms_that_moved_over_0.3_bonds": 0, "Lowdin_charge_e": 0.53, "moment_added_to_the_cell_muB": 0.0, "atoms": ["Zr 0.00 0.00 0.00", "Si 0.69 2.01 1.43", "Si -1.26 -1.37 1.82", "Si 0.71 -0.44 -2.49", "Si -2.60 -0.59 -0.26", "Si 2.35 -1.22 0.69", "Si -0.47 2.71 -0.57", "Si -1.43 -1.35 -2.25", "Si -2.65 1.79 -0.41", "Si 0.63 1.88 -2.57", "Si 3.75 -0.59 -1.09", "Si 2.85 2.71 1.07"]}, "in_the_perfect_crystal": {"nearest_atoms": "7 Si at 2.54–3.16 Å", "ang_off_its_site": 0.89, "host_atoms_that_moved_over_0.3_bonds": 0, "Lowdin_charge_e": 0.62, "moment_added_to_the_cell_muB": 0.0, "relaxation_volume_from_the_cell's_pressure_ang3": 6.6, "atoms": ["Zr 0.00 0.00 0.00", "Si 1.29 0.17 -2.19", "Si 1.29 0.17 2.19", "Si -2.54 0.18 0.00", "Si 0.00 2.86 0.00", "Si -2.26 -2.20 0.00", "Si 1.14 -2.21 1.96", "Si 1.14 -2.21 -1.96", "Si -1.11 -2.99 -1.92", "Si -1.11 -2.99 1.92", "Si 2.23 -2.99 0.00", "Si -0.01 0.91 -3.95", "Si -0.01 0.91 3.95", "Si -3.44 0.91 -2.00", "Si -3.44 0.91 2.00", "Si 3.47 0.91 1.97", "Si 3.47 0.91 -1.97"]}}, "run_times": ["r²SCAN relaxation of the host alone in the dipole's cell, with a search for lower electronic states, in our DFT code (576 atoms): 293 s on 32 vCPUs (AMD EPYC).", "a search of a defect's sites and shapes, with the learned potential PET-MAD, 2 runs (576 atoms): 369 to 518 s each on 16 vCPUs (AMD EPYC).", "r²SCAN relaxation of the defect in the dipole's cell, with a search for lower electronic states, in our DFT code, 10 runs (576 atoms): 43 to 61 s each on one H100.", "relaxations with a learned potential, and not DFT, 7 runs (576 atoms): 4 to 13 s each on one shared H100.", "HSE06 single point of the defect in the dipole's cell, with a search for lower electronic states, in our DFT code (576 atoms): 59 s on one H100.", "HSE06 single point of the host alone in the dipole's cell, with a search for lower electronic states, in our DFT code (576 atoms): 46 s on one H100.", "r²SCAN relaxation of carriers that the clean core traps, in the dipole's cell, with a search for lower electronic states, in our DFT code, 2 runs (576 atoms): 335 to 360 s each on 32 vCPUs (AMD EPYC).", "dielectric-dependent r²SCAN hybrid single point of the defect in the dipole's cell, with a search for lower electronic states, in our DFT code (576 atoms): 72 s on one H100.", "dielectric-dependent r²SCAN hybrid single point of the host alone in the dipole's cell, with a search for lower electronic states, in our DFT code (576 atoms): 57 s on one H200.", "r²SCAN relaxation of the host alone in the perfect supercell, with a search for lower electronic states, in our DFT code (576 atoms): 321 s on 32 vCPUs (AMD EPYC).", "r²SCAN relaxation of the defect in the perfect supercell, with a search for lower electronic states, in our DFT code, 6 runs (576 atoms): 43 to 61 s each on one H100.", "HSE06 single point of the defect in the perfect supercell, with a search for lower electronic states, in our DFT code, 2 runs (576 atoms): 57 s each on one H100.", "HSE06 single point of the host alone in the perfect supercell, with a search for lower electronic states, in our DFT code (576 atoms): 47 s on one H100.", "dielectric-dependent r²SCAN hybrid single point of the defect in the perfect supercell, with a search for lower electronic states, in our DFT code (576 atoms): 70 s on one H100.", "dielectric-dependent r²SCAN hybrid single point of the host alone in the perfect supercell, with a search for lower electronic states, in our DFT code (576 atoms): 56 s on one H200."]}